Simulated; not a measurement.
{"material": "amorphous SiO₂/largely crystalline HfO₂ with an oxide layer of 75% Li and 25% Y", "family": "dipole layers between amorphous silica and largely crystalline hafnia", "design": {"dopant": "Y", "codopant": "Li", "share": 75}, "added_cations_1e14_per_cm2": {"Li": 5.44, "Y": 1.81}, "method": "Learned potentials made this structure. NEP89 quenched the two films, and PET-MAD relaxed them, and then, with every mass set to 25 u, melted the middle of the stack at 5000 K, held it at 3200 K for 4.5 ps, cooled it to 1400 K in 9 ps and then to 100 K, and relaxed it. r²SCAN in our DFT code at 500 eV (PAW, Γ point, dipole correction) then relaxed it for up to 12 steps, towards 0.12 eV/Å. Atoms tagged 0 stayed where the potentials put them, and those tagged 2 moved as one body. The undoped stacks' and crystalline oxides' values were calculated beforehand in our DFT code, with the same PAW files. A threshold shift is the vacuum step of a blank, which is the same stack with a layer of HfO₂, less this stack's.", "check_against_measurements": {"summary": "This method missed its check against measured shifts twice. At first, against the stack with no layer, only three of La, Al, Y, Mg and Sc had the right sign, where four were asked. The blank was brought in after that, and Ti, Ta, Sr and three lanthanides were tried, the last with Y standing in for them in the melt. Differences between layers were then 0.32 V off (root mean square), where 0.25 was allowed and predicting no change gives 0.44. Against the blank, ten of the 11 shifts were too negative, and two of the three measured as positive weren't reproduced. The most negative shift was about twice the largest reported for it, and for the four new elements with negative measured shifts, differences were no better than predicting none. So the check supports a large change's direction, and not its size. Most measured doses are unknown, and two values are inferred from abstracts. The other elements, and the gap, thickness and energy, are unchecked.", "properties": {"threshold shift": {"bar": "missed, with differences between layers 0.32 V off, where 0.25 was allowed and predicting no change gives 0.44, and two of three measured positive shifts not reproduced", "least_change_taken_as_resolved": "0.75 V"}}}, "limits": "There is no silicon channel, gate metal or fixed charge, and the layer was put at the interface by hand. The potentials have no explicit long-range electrostatics. PET-MAD's energies favour large dipoles more than r²SCAN's do, so it probably exaggerates differences between layers. The slab's free faces can set its gap. The melt's height is fixed by an assumed volume for each oxide, which the added thickness mostly repeats.", "zero_of_the_shifts": "The blank only adds HfO₂ to HfO₂, which should shift nothing, yet its vacuum step lies 0.26 ± 0.05 V from that of the stack with no layer, for an unknown cause. So the zero of these shifts is unsure by about that much, and those from the blank were mostly more negative than the measured ones.", "cells": 127, "threshold_shift_V": {"mean": -0.751, "standard_error": 0.082}, "added_thickness_angstrom": {"mean": 1.373, "standard_error": 0.022}, "slab_gap_r2SCAN_plus_HSE06_opening_eV": {"mean": 5.001, "standard_error": 0.043}, "energy_per_cation_from_crystalline_oxide_eV": {"mean": -0.53, "standard_error": 0.033}, "single_cells_shifts_V": [-0.22, -0.88, -0.78, -2.13, 0.65, 0.12, -2.17, -1.05, -0.29, -1.37, -1.67, -1.51, -1.49, -0.21, -0.08, -0.34, -1.39, -2.11, -0.22, -0.78, -2.51, -1.19, -0.4, -1.43, 0.17, 0.51, -0.65, -1.22, -1.27, -0.36, -0.43, -0.54, -1.88, -0.54, 0.74, -1.04, -0.93, -1.3, -1.76, -0.19, -1.73, 0.88, -1.31, -1.62, -0.1, -1.33, -0.16, -0.54, -0.84, 0.22, -0.28, -0.13, -1.15, -1.04, -0.58, -1.64, -1.24, -1.79, -1.74, -1.04, -0.2, 0.01, 0.06, -0.32, 0.86, -0.32, -1.38, 0.21, 0.11, -1.61, 0.47, 1.09, -1.34, 0.11, -3.88, -0.36, 0.63, -2.28, -2.03, -2.41, -0.83, -0.66, -0.66, -0.38, -1.52, 0.05, 0.28, -0.02, -0.75, 0.12, -0.09, 0.61, 0.95, -0.1, -0.35, -1.68, 0.76, -1.34, -1.31, -2.36, -1.9, -1.16, -2.2, -0.39, -0.71, 0.08, -0.77, -0.36, -1.77, -1.49, 0.12, -3.0, -0.1, -0.53, 0.06, -1.85, -1.14, -0.96, -1.22, -0.29, 0.35, 0.76, -0.97, -2.43, 0.23, 0.46, -1.01], "report": "Means over 127 cells, each ± its standard error. Learned potentials melted, quenched and relaxed them, and r²SCAN relaxed their middles further.\nLeft out: 1 because an atom of the melt reached an outer face.\nThreshold shift from the blank: −0.75 ± 0.08 V. Single cells scatter by 0.92 V, with quartiles of −1.37, −0.66 and −0.09 V.\nThat is a dipole of −0.27 ± 0.03 D for each added cation, counted positive where the hafnia's side is positive.\nFrom the stack with no layer, the shift would be −0.49 ± 0.08 V. The check against measurements didn't settle which zero is better.\nFormal ionic charges on the same atoms, with no electronic screening, would give −0.73 ± 0.31 V from the blank.\nIn 4 of the cells, HSE06 at fixed atoms moves the shift by −0.04 ± 0.01 V. That isn't included.\nNo measured shift was compared for Li.\nMeasured with Y alone, in other stacks: −0.14 V for 0.1 nm of its oxide, and −0.22 V for 0.7 nm (Zheng et al., IEEE Transactions on Electron Devices, 2022).\nLi: effective coordination number 3.0, with Li–O bonds of 1.95 Å. Of its oxygens, 61% also bind Si and 55% Hf. Its depths have a standard deviation of 2.7 Å.\nY: effective coordination number 5.1, with Y–O bonds of 2.25 Å. Of its oxygens, 53% also bind Si and 60% Hf. Its depths have a standard deviation of 1.6 Å.\nAgainst the stack with no layer, Si–O–Si bridges change by −2.4 ± 0.2 a cell, and oxygens on just one Si by +5.0 ± 0.3. Against the blank, whose HfO₂ itself opens about two bridges, they change by −0.4 ± 0.2 and +0.9 ± 0.3.\nThickness added to the stack with no layer: +1.37 ± 0.02 Å. The melt was held 1.37 Å taller, by an assumed 18.8 Å³ for each added cation with its oxygen, so this thickness mostly repeats an input.\nGap of the whole slab: 5.00 ± 0.04 eV, against 5.09 in the blank. It is r²SCAN's mean of 3.95 eV, plus the 1.05 eV that HSE06 adds in 4 of the cells.\nIn r²SCAN the highest filled state lies 94% on O, with 39% in the two unmelted outer layers. In r²SCAN the lowest empty state lies 51% on O, 36% on Hf, 9% on Si, with 65% in the two unmelted outer layers. A state's shares are as our DFT code divides it among the atoms, and another division would give other shares.\nEnergy to take in a cation from Li₂O (space group 225, relaxed in r²SCAN in VASP) and Y₂O₃ (space group 206, relaxed in r²SCAN in VASP): −0.53 ± 0.03 eV. It includes what the fast quench leaves in the glass.\nr²SCAN's root mean square force on the melted atoms was 0.21 eV/Å before it relaxed them. The largest force left in a cell has a median of 0.10 eV/Å, and is at most 2.05.", "run_times": ["melt and quench of 2 cells with the learned potential PET-MAD, 64 runs (158 atoms): 1,985 to 5,179 s each on 4 vCPUs (AMD EPYC, Intel Xeon).", "r²SCAN relaxation in our DFT code, 127 runs (158 atoms): 90 to 595 s each on 16 vCPUs (AMD EPYC, Intel Xeon).", "HSE06 single point in our DFT code, 4 runs (158 atoms): 403 to 1,016 s each on 16 vCPUs (AMD EPYC, Intel Xeon)."]}